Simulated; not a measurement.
{"material": "amorphous Ti₀.₇Al₀.₃O₁.₈₅ on InGaP₂", "family": "amorphous insulators on silicon, germanium and other cubic channels", "design": {"channel": "InGaP2", "host": "Ti", "guest": "Al", "share": 0.3, "nitrogen": 0}, "what": "one periodic stack of amorphous Ti₀.₇Al₀.₃O₁.₈₅ and InGaP₂(001), with two interfaces", "formula": "Al14Ga24In24Ti33O99P40", "method": "A stack is periodic, with two abrupt interfaces on InGaP₂(001), and has no native oxide, interlayer, hydrogen or fixed charge. Both of the channel's faces end in Ga and In. The insulator has just enough extra anions to take the electrons of the faces' cut bonds. The channel is an unstrained, ordered cell of eight atoms, and not a random alloy. The insulator was melted and quenched between the faces by the learned potential PET-MAD, with every mass set to 25 u, under restraints that keep the channel whole, its back bonds free of anions, the anions apart and the film unpolarised. Then r²SCAN relaxed it for up to about eight steps at one k-point, with the channel's inner planes held, and lined up the two sides by the potentials at their atoms. The insulator's edges are medians over 6 cells of the glass alone, which PET-MAD quenched and r²SCAN relaxed. They are from PBE0 with 1/ε∞ of exact exchange, in one snapshot of PET-MAD's zero-point and 300 K vibrations. The channel's edges are HSE06's at r²SCAN's lattice, with the valence edge raised as spin–orbit coupling raises r²SCAN's. The code is our DFT code, but for the channel's lattice and spin–orbit shift and the glass's ε∞, which are VASP's.", "check_against_measurements": {"summary": "This method failed its check, against internal photoemission from one group on 12 channels and photoemission from seven groups on silicon. Between channels, a change in the insulator's conduction edge over the channel's valence edge was 0.68 eV off (root mean square), where 0.5 was allowed and predicting no change gives 0.70. A change of insulator was 0.69 eV off for electrons, against 0.64, and 0.87 for holes, against 0.92. Without silica, both were about twice as far off as predicting no change. Against internal photoemission, the conduction edges of insulators other than silica lay 0.5 eV too low on silicon, on average, and 0.5 eV too high on germanium. Barriers for holes were 0.7 eV too high on average, and Al₂O₃'s and HfO₂'s on silicon 0.9 to 2.3 eV too high. Nine of the alloy channels weren't compared, SiGe among them. The channel's gap, which the barrier for electrons subtracts, is unchecked, as are the density, the permittivity and the bonds.", "properties": {}}, "caveats": ["The potential feels no long-range field, and it sets where the ions near the interface end up, and so the interface's dipole. Melting eight pairs again in r²SCAN moved their mean barriers by up to 0.7 eV, and the standard errors leave that out.", "A stack has a gap if r²SCAN gives it over 0.3 eV at its one k-point. The others are averaged in, and the mean is unsound if they are the majority.", "By our own rule, a cell is partly crystallised if its cations' strongest Bragg peak is over half a perfect crystal's. Glassy ones have 0.15 to 0.4 of it, and some lie between.", "The hybrid's gaps of these glasses can miss those of real films by about 2 eV either way. Silica's is 9.9 eV against a measured 8.9 (Afanas'ev and Stesmans, 2000)."], "this_stack": {"electron_barrier_ev": 0.746, "hole_barrier_ev": 2.804, "r2scan_gap_at_one_k_point_ev": 1.303}, "mean_of_all_stacks": {"electron_barrier_ev": 0.91, "hole_barrier_ev": 2.639, "percent_with_a_gap": 100.0}, "partly_crystallised": false, "strongest_bragg_peak_of_the_cations": 0.215, "mean_atom_of_the_channel_faces": {"bonds_to_insulator_anions": 2.25, "bonds_to_insulator_cations": 0.188, "bonds_along_the_face": 0.0, "share_with_under_four_bonds": 0.0}, "largest_force_left_ev_angstrom": 0.102, "quench_ps": 13.8, "structure_from_learned_potential": {"lattice_angstrom": [[11.355, 0.0, 0.0], [0.0, 11.355, 0.0], [0.0, 0.0, 31.649]], "sites_fractional": [["Ga", 0.0079, 0.02, 0.4525], ["In", 0.2151, 0.2384, 0.4647], ["Ga", 0.003, 0.497, 0.4386], ["In", 0.2216, 0.7273, 0.4449], ["Ga", 0.4841, 0.9893, 0.4426], ["In", 0.7754, 0.2963, 0.4535], ["Ga", 0.4903, 0.5073, 0.4537], ["In", 0.7283, 0.7199, 0.45], ["P", 0.1215, 0.362, 0.4024], ["P", 0.3753, 0.1351, 0.4075], ["P", 0.1055, 0.8786, 0.4057], ["P", 0.386, 0.6314, 0.4025], ["P", 0.6164, 0.3839, 0.4049], ["P", 0.8841, 0.1385, 0.4083], ["P", 0.6186, 0.8707, 0.4046], ["P", 0.8809, 0.6283, 0.402], ["Ga", 0.0002, 0.2488, 0.3588], ["In", 0.2502, 0.0016, 0.3611], ["Ga", 0.9993, 0.7537, 0.3586], ["In", 0.2529, 0.4986, 0.3599], ["Ga", 0.5007, 0.2496, 0.3615], ["In", 0.7537, 0.0053, 0.3615], ["Ga", 0.4995, 0.7511, 0.3583], ["In", 0.748, 0.499, 0.3574], ["P", 0.1144, 0.125, 0.3139], ["P", 0.3856, 0.375, 0.3139], ["P", 0.1144, 0.625, 0.3139], ["P", 0.3856, 0.875, 0.3139], ["P", 0.6144, 0.125, 0.3139], ["P", 0.8856, 0.375, 0.3139], ["P", 0.6144, 0.625, 0.3139], ["P", 0.8856, 0.875, 0.3139], ["Ga", 0.0, 0.0, 0.2691], ["In", 0.25, 0.25, 0.2691], ["Ga", 0.0, 0.5, 0.2691], ["In", 0.25, 0.75, 0.2691], ["Ga", 0.5, 0.0, 0.2691], ["In", 0.75, 0.25, 0.2691], ["Ga", 0.5, 0.5, 0.2691], ["In", 0.75, 0.75, 0.2691], ["P", 0.1144, 0.375, 0.2242], ["P", 0.3856, 0.125, 0.2242], ["P", 0.1144, 0.875, 0.2242], ["P", 0.3856, 0.625, 0.2242], ["P", 0.6144, 0.375, 0.2242], ["P", 0.8856, 0.125, 0.2242], ["P", 0.6144, 0.875, 0.2242], ["P", 0.8856, 0.625, 0.2242], ["Ga", 0.0, 0.25, 0.1794], ["In", 0.25, 0.0, 0.1794], ["Ga", 0.0, 0.75, 0.1794], ["In", 0.25, 0.5, 0.1794], ["Ga", 0.5, 0.25, 0.1794], ["In", 0.75, 0.0, 0.1794], ["Ga", 0.5, 0.75, 0.1794], ["In", 0.75, 0.5, 0.1794], ["P", 0.1144, 0.125, 0.1345], ["P", 0.3856, 0.375, 0.1345], ["P", 0.1144, 0.625, 0.1345], ["P", 0.3856, 0.875, 0.1345], ["P", 0.6144, 0.125, 0.1345], ["P", 0.8856, 0.375, 0.1345], ["P", 0.6144, 0.625, 0.1345], ["P", 0.8856, 0.875, 0.1345], ["Ga", 0.0074, 0.9996, 0.0884], ["In", 0.2455, 0.2494, 0.0884], ["Ga", 0.9988, 0.5013, 0.0885], ["In", 0.2477, 0.7506, 0.088], ["Ga", 0.4988, 0.0004, 0.0917], ["In", 0.7506, 0.2528, 0.0888], ["Ga", 0.4973, 0.5037, 0.0895], ["In", 0.7535, 0.7472, 0.0897], ["P", 0.1104, 0.3753, 0.0412], ["P", 0.3846, 0.1197, 0.0461], ["P", 0.1325, 0.8916, 0.0439], ["P", 0.3848, 0.6228, 0.0411], ["P", 0.6187, 0.3874, 0.0443], ["P", 0.8881, 0.1314, 0.0422], ["P", 0.6111, 0.875, 0.0491], ["P", 0.8904, 0.6282, 0.0427], ["Ga", 0.9728, 0.2732, 0.9954], ["In", 0.3037, 0.9875, 0.9883], ["Ga", 0.0078, 0.7729, 0.004], ["In", 0.2687, 0.4769, 0.9969], ["Ga", 0.5066, 0.2459, 0.0083], ["In", 0.7484, 0.9955, 0.0067], ["Ga", 0.4992, 0.7631, 0.9997], ["In", 0.7362, 0.5266, 0.9969], ["O", 0.68, 0.6876, 0.5956], ["Ti", 0.5141, 0.2332, 0.5122], ["Al", 0.1618, 0.202, 0.7289], ["O", 0.2339, 0.6129, 0.8648], ["Al", 0.3319, 0.0703, 0.5492], ["O", 0.6786, 0.5048, 0.5529], ["O", 0.4065, 0.853, 0.9671], ["O", 0.0674, 0.7287, 0.6158], ["O", 0.1954, 0.3433, 0.709], ["O", 0.3482, 0.1834, 0.5119], ["O", 0.4705, 0.5727, 0.8171], ["O", 0.1902, 0.5166, 0.6359], ["O", 0.9013, 0.1644, 0.8333], ["O", 0.089, 0.7059, 0.7978], ["Ti", 0.1087, 0.6317, 0.9118], ["O", 0.817, 0.1831, 0.6292], ["Ti", 0.6434, 0.1201, 0.9216], ["O", 0.5016, 0.3524, 0.481], ["Ti", 0.2027, 0.3663, 0.6539], ["O", 0.936, 0.5121, 0.63], ["O", 0.6961, 0.2638, 0.5132], ["O", 0.3972, 0.3378, 0.9753], ["Ti", 0.9041, 0.1528, 0.6884], ["O", 0.1063, 0.0801, 0.8635], ["O", 0.6738, 0.9647, 0.6408], ["O", 0.5356, 0.3015, 0.569], ["O", 0.8103, 0.9165, 0.8429], ["O", 0.2273, 0.1652, 0.778], ["Al", 0.2053, 0.0556, 0.8203], ["O", 0.7083, 0.0489, 0.782], ["Al", 0.5546, 0.0217, 0.6704], ["O", 0.298, 0.1313, 0.5996], ["O", 0.7834, 0.743, 0.5154], ["O", 0.8252, 0.6712, 0.8246], ["O", 0.1725, 0.4734, 0.9387], ["O", 0.7528, 0.1383, 0.7049], ["O", 0.7849, 0.7672, 0.9036], ["Ti", 0.7107, 0.3571, 0.5611], ["Ti", 0.3756, 0.588, 0.5919], ["Ti", 0.9055, 0.8517, 0.5342], ["O", 0.6109, 0.1511, 0.9784], ["Ti", 0.6393, 0.1891, 0.7516], ["O", 0.801, 0.1756, 0.9098], ["Ti", 0.6386, 0.6749, 0.5412], ["O", 0.5625, 0.1756, 0.6496], ["O", 0.2718, 0.9123, 0.875], ["Ti", 0.9106, 0.3609, 0.6276], ["O", 0.4883, 0.0786, 0.5644], ["O", 0.9066, 0.4187, 0.4797], ["O", 0.881, 0.7604, 0.6674], ["O", 0.7726, 0.3027, 0.7753], ["O", 0.2539, 0.2816, 0.8941], ["Al", 0.5061, 0.7202, 0.8257], ["Ti", 0.8515, 0.0251, 0.8073], ["Ti", 0.0002, 0.8513, 0.6531], ["O", 0.9512, 0.9606, 0.7699], ["O", 0.4962, 0.5442, 0.628], ["O", 0.4729, 0.6562, 0.55], ["O", 0.0596, 0.5323, 0.5546], ["O", 0.6, 0.6135, 0.4797], ["O", 0.0877, 0.8521, 0.7028], ["Ti", 0.8756, 0.3353, 0.8219], ["Ti", 0.359, 0.5006, 0.8458], ["O", 0.8855, 0.858, 0.9811], ["O", 0.413, 0.9785, 0.6541], ["O", 0.5976, 0.7097, 0.8716], ["Ti", 0.3983, 0.021, 0.8869], ["Al", 0.773, 0.4036, 0.7297], ["O", 0.7047, 0.5822, 0.6781], ["O", 0.3629, 0.775, 0.8186], ["O", 0.5614, 0.0205, 0.7259], ["O", 0.0588, 0.8092, 0.5353], ["Ti", 0.1225, 0.3332, 0.9143], ["O", 0.2189, 0.1123, 0.6879], ["O", 0.6131, 0.6768, 0.9713], ["O", 0.0093, 0.177, 0.7286], ["O", 0.7428, 0.031, 0.559], ["O", 0.972, 0.5568, 0.8997], ["O", 0.3518, 0.1065, 0.838], ["O", 0.1563, 0.9673, 0.9513], ["O", 0.2733, 0.6978, 0.5085], ["Ti", 0.7939, 0.6948, 0.7105], ["Ti", 0.8017, 0.0157, 0.6155], ["O", 0.5558, 0.0146, 0.887], ["Ti", 0.6052, 0.9971, 0.5368], ["O", 0.5028, 0.2156, 0.7757], ["O", 0.1089, 0.5887, 0.4678], ["Ti", 0.4076, 0.3056, 0.9173], ["O", 0.9265, 0.7313, 0.7475], ["O", 0.3656, 0.1041, 0.9322], ["O", 0.8822, 0.3833, 0.9652], ["Ti", 0.1174, 0.9423, 0.9002], ["O", 0.6115, 0.821, 0.8039], ["O", 0.6998, 0.8099, 0.7262], ["O", 0.901, 0.8973, 0.5915], ["O", 0.8829, 0.3528, 0.565], ["O", 0.7075, 0.3798, 0.6235], ["Al", 0.3637, 0.2264, 0.8004], ["O", 0.3334, 0.3679, 0.8172], ["O", 0.0959, 0.6892, 0.9638], ["O", 0.0569, 0.299, 0.6352], ["O", 0.7353, 0.534, 0.9295], ["O", 0.2919, 0.7267, 0.5928], ["Ti", 0.1664, 0.8194, 0.5789], ["O", 0.4219, 0.4526, 0.8964], ["Ti", 0.2147, 0.7722, 0.8352], ["O", 0.4008, 0.8761, 0.474], ["O", 0.0925, 0.782, 0.8842], ["O", 0.6406, 0.3268, 0.7121], ["Al", 0.8406, 0.8902, 0.9291], ["O", 0.3573, 0.3238, 0.6366], ["Ti", 0.8604, 0.4458, 0.9099], ["O", 0.1317, 0.3655, 0.5076], ["Al", 0.0653, 0.5744, 0.6081], ["O", 0.7208, 0.9791, 0.9428], ["Al", 0.6678, 0.6734, 0.9194], ["O", 0.8178, 0.5452, 0.7463], ["O", 0.8542, 0.334, 0.6858], ["Ti", 0.2662, 0.0271, 0.6457], ["O", 0.0492, 0.2135, 0.9461], ["O", 0.9286, 0.0077, 0.6611], ["Al", 0.6364, 0.9168, 0.7592], ["Ti", 0.3892, 0.7987, 0.5238], ["O", 0.9644, 0.4527, 0.8024], ["O", 0.1478, 0.9346, 0.6201], ["Ti", 0.0528, 0.8403, 0.7592], ["O", 0.306, 0.4844, 0.5597], ["O", 0.121, 0.094, 0.4813], ["Al", 0.7315, 0.7818, 0.8471], ["O", 0.1698, 0.9146, 0.7984], ["O", 0.784, 0.4002, 0.8609], ["Ti", 0.4488, 0.2227, 0.6103], ["Ti", 0.9292, 0.6133, 0.7904], ["Al", 0.9905, 0.4129, 0.5284], ["O", 0.5482, 0.2461, 0.903], ["O", 0.9052, 0.9481, 0.4905], ["Ti", 0.654, 0.5507, 0.6268], ["O", 0.5675, 0.8426, 0.5332], ["O", 0.5696, 0.0749, 0.4858], ["O", 0.9904, 0.3238, 0.8794], ["O", 0.9486, 0.9878, 0.9081], ["Ti", 0.9479, 0.1492, 0.8933], ["Ti", 0.2174, 0.5121, 0.5098], ["O", 0.3302, 0.4825, 0.4735], ["O", 0.2943, 0.9211, 0.5492], ["Al", 0.6988, 0.2583, 0.6638]]}, "structure_after_r2scan": {"lattice_angstrom": [[11.355, 0.0, 0.0], [0.0, 11.355, 0.0], [0.0, 0.0, 31.649]], "sites_fractional": [["Ga", 0.0108, 0.0178, 0.4527], ["In", 0.2199, 0.2342, 0.4644], ["Ga", 0.0027, 0.4935, 0.4389], ["In", 0.2198, 0.7241, 0.445], ["Ga", 0.487, 0.9889, 0.4416], ["In", 0.7761, 0.2941, 0.4536], ["Ga", 0.4915, 0.5033, 0.4528], ["In", 0.7289, 0.7179, 0.4492], ["P", 0.122, 0.3594, 0.4028], ["P", 0.377, 0.1357, 0.4074], ["P", 0.1053, 0.8763, 0.4057], ["P", 0.3869, 0.6322, 0.403], ["P", 0.6168, 0.3806, 0.4049], ["P", 0.8858, 0.1379, 0.4088], ["P", 0.6203, 0.8693, 0.404], ["P", 0.8827, 0.6271, 0.4021], ["Ga", 0.0002, 0.2487, 0.3586], ["In", 0.2502, 0.0011, 0.3613], ["Ga", 0.9997, 0.7531, 0.3582], ["In", 0.2527, 0.4984, 0.3603], ["Ga", 0.501, 0.2495, 0.3607], ["In", 0.7549, 0.0057, 0.3614], ["Ga", 0.4995, 0.7509, 0.358], ["In", 0.7479, 0.4983, 0.3576], ["P", 0.1144, 0.125, 0.3139], ["P", 0.3856, 0.375, 0.3139], ["P", 0.1144, 0.625, 0.3139], ["P", 0.3856, 0.875, 0.3139], ["P", 0.6144, 0.125, 0.3139], ["P", 0.8856, 0.375, 0.3139], ["P", 0.6144, 0.625, 0.3139], ["P", 0.8856, 0.875, 0.3139], ["Ga", 0.0, 0.0, 0.2691], ["In", 0.25, 0.25, 0.2691], ["Ga", 0.0, 0.5, 0.2691], ["In", 0.25, 0.75, 0.2691], ["Ga", 0.5, 0.0, 0.2691], ["In", 0.75, 0.25, 0.2691], ["Ga", 0.5, 0.5, 0.2691], ["In", 0.75, 0.75, 0.2691], ["P", 0.1144, 0.375, 0.2242], ["P", 0.3856, 0.125, 0.2242], ["P", 0.1144, 0.875, 0.2242], ["P", 0.3856, 0.625, 0.2242], ["P", 0.6144, 0.375, 0.2242], ["P", 0.8856, 0.125, 0.2242], ["P", 0.6144, 0.875, 0.2242], ["P", 0.8856, 0.625, 0.2242], ["Ga", 0.0, 0.25, 0.1794], ["In", 0.25, 0.0, 0.1794], ["Ga", 0.0, 0.75, 0.1794], ["In", 0.25, 0.5, 0.1794], ["Ga", 0.5, 0.25, 0.1794], ["In", 0.75, 0.0, 0.1794], ["Ga", 0.5, 0.75, 0.1794], ["In", 0.75, 0.5, 0.1794], ["P", 0.1144, 0.125, 0.1345], ["P", 0.3856, 0.375, 0.1345], ["P", 0.1144, 0.625, 0.1345], ["P", 0.3856, 0.875, 0.1345], ["P", 0.6144, 0.125, 0.1345], ["P", 0.8856, 0.375, 0.1345], ["P", 0.6144, 0.625, 0.1345], ["P", 0.8856, 0.875, 0.1345], ["Ga", 0.0071, 0.9991, 0.0886], ["In", 0.2453, 0.2497, 0.0886], ["Ga", 0.9992, 0.5, 0.0886], ["In", 0.2483, 0.7497, 0.088], ["Ga", 0.4984, 0.0002, 0.0918], ["In", 0.751, 0.2521, 0.0889], ["Ga", 0.4978, 0.503, 0.0894], ["In", 0.7535, 0.747, 0.0896], ["P", 0.11, 0.3736, 0.0408], ["P", 0.3835, 0.1185, 0.0461], ["P", 0.1311, 0.8898, 0.0433], ["P", 0.3847, 0.6215, 0.0406], ["P", 0.6187, 0.3864, 0.044], ["P", 0.888, 0.1292, 0.0422], ["P", 0.6092, 0.8739, 0.0489], ["P", 0.8894, 0.6257, 0.0425], ["Ga", 0.9717, 0.27, 0.9955], ["In", 0.2994, 0.9841, 0.9892], ["Ga", 0.0041, 0.77, 0.0039], ["In", 0.2691, 0.4737, 0.9967], ["Ga", 0.5069, 0.2438, 0.0085], ["In", 0.7442, 0.9971, 0.0066], ["Ga", 0.4975, 0.7628, 0.9994], ["In", 0.7327, 0.5281, 0.9969], ["O", 0.6811, 0.6837, 0.5943], ["Ti", 0.5165, 0.2307, 0.5124], ["Al", 0.163, 0.1919, 0.729], ["O", 0.2295, 0.606, 0.8644], ["Al", 0.3369, 0.063, 0.5493], ["O", 0.6822, 0.4993, 0.5535], ["O", 0.4065, 0.8539, 0.9665], ["O", 0.0682, 0.7207, 0.6155], ["O", 0.1955, 0.3342, 0.7097], ["O", 0.3523, 0.178, 0.5126], ["O", 0.4677, 0.5648, 0.8178], ["O", 0.1868, 0.5053, 0.6372], ["O", 0.8968, 0.1558, 0.8337], ["O", 0.0844, 0.6995, 0.7975], ["Ti", 0.1054, 0.6253, 0.9119], ["O", 0.818, 0.1749, 0.6296], ["Ti", 0.6406, 0.1152, 0.9219], ["O", 0.5034, 0.3515, 0.4825], ["Ti", 0.2035, 0.3563, 0.6545], ["O", 0.9365, 0.504, 0.6309], ["O", 0.6982, 0.2592, 0.5138], ["O", 0.3954, 0.3332, 0.9753], ["Ti", 0.904, 0.1423, 0.6889], ["O", 0.1021, 0.0733, 0.863], ["O", 0.6764, 0.9566, 0.6402], ["O", 0.5377, 0.2944, 0.5696], ["O", 0.8047, 0.9106, 0.8418], ["O", 0.2273, 0.1548, 0.7784], ["Al", 0.206, 0.045, 0.8214], ["O", 0.7045, 0.0415, 0.7817], ["Al", 0.557, 0.0139, 0.6695], ["O", 0.3001, 0.1245, 0.5993], ["O", 0.7868, 0.7387, 0.5148], ["O", 0.8203, 0.6654, 0.8233], ["O", 0.1714, 0.4704, 0.9386], ["O", 0.7523, 0.1295, 0.7051], ["O", 0.7818, 0.7626, 0.903], ["Ti", 0.7141, 0.3509, 0.5618], ["Ti", 0.3817, 0.5828, 0.5894], ["Ti", 0.9102, 0.8463, 0.5337], ["O", 0.6122, 0.149, 0.9789], ["Ti", 0.6364, 0.1813, 0.7515], ["O", 0.7979, 0.1713, 0.9102], ["Ti", 0.6431, 0.6704, 0.5395], ["O", 0.565, 0.1681, 0.6498], ["O", 0.2656, 0.9108, 0.8724], ["Ti", 0.9129, 0.3525, 0.6283], ["O", 0.4926, 0.07, 0.5647], ["O", 0.9071, 0.415, 0.4802], ["O", 0.8798, 0.7542, 0.6666], ["O", 0.7715, 0.2916, 0.7759], ["O", 0.248, 0.2749, 0.8954], ["Al", 0.5023, 0.7132, 0.8256], ["Ti", 0.8485, 0.0182, 0.8065], ["Ti", 0.0012, 0.843, 0.6525], ["O", 0.9449, 0.9495, 0.7685], ["O", 0.4991, 0.535, 0.626], ["O", 0.4753, 0.6551, 0.5481], ["O", 0.0601, 0.5254, 0.5551], ["O", 0.604, 0.6079, 0.4795], ["O", 0.0868, 0.8423, 0.7024], ["Ti", 0.8733, 0.3276, 0.823], ["Ti", 0.3544, 0.4944, 0.846], ["O", 0.8816, 0.855, 0.9814], ["O", 0.4156, 0.9717, 0.6527], ["O", 0.5936, 0.7049, 0.8714], ["Ti", 0.3957, 0.015, 0.8881], ["Al", 0.7739, 0.3921, 0.7309], ["O", 0.7009, 0.5813, 0.676], ["O", 0.3586, 0.766, 0.8183], ["O", 0.5602, 0.0131, 0.725], ["O", 0.0632, 0.8023, 0.5347], ["Ti", 0.117, 0.3311, 0.9144], ["O", 0.2209, 0.1049, 0.6874], ["O", 0.6118, 0.6755, 0.9714], ["O", 0.0104, 0.1667, 0.7286], ["O", 0.7467, 0.0276, 0.5585], ["O", 0.9702, 0.5474, 0.8994], ["O", 0.3505, 0.1014, 0.8391], ["O", 0.1553, 0.9607, 0.9502], ["O", 0.2763, 0.694, 0.5083], ["Ti", 0.7915, 0.6876, 0.7093], ["Ti", 0.8037, 0.0081, 0.6147], ["O", 0.5531, 0.01, 0.8867], ["Ti", 0.6097, 0.9927, 0.5355], ["O", 0.5006, 0.2082, 0.7763], ["O", 0.1097, 0.5846, 0.4682], ["Ti", 0.4035, 0.3005, 0.9177], ["O", 0.9269, 0.7192, 0.7457], ["O", 0.3645, 0.0997, 0.9331], ["O", 0.8818, 0.3789, 0.9645], ["Ti", 0.1118, 0.9361, 0.8996], ["O", 0.607, 0.8138, 0.8033], ["O", 0.6999, 0.804, 0.7262], ["O", 0.9047, 0.8913, 0.591], ["O", 0.8857, 0.3455, 0.5655], ["O", 0.7092, 0.3723, 0.6238], ["Al", 0.3614, 0.2189, 0.8011], ["O", 0.3291, 0.36, 0.8181], ["O", 0.0905, 0.6861, 0.9631], ["O", 0.0585, 0.2892, 0.6355], ["O", 0.7321, 0.5305, 0.9293], ["O", 0.2921, 0.7159, 0.5945], ["Ti", 0.1704, 0.8099, 0.5787], ["O", 0.4159, 0.4483, 0.8969], ["Ti", 0.2096, 0.7661, 0.8346], ["O", 0.4011, 0.8761, 0.4724], ["O", 0.0902, 0.7752, 0.8832], ["O", 0.6412, 0.3182, 0.7124], ["Al", 0.8362, 0.8849, 0.9295], ["O", 0.359, 0.3154, 0.637], ["Ti", 0.8556, 0.4391, 0.9102], ["O", 0.132, 0.3595, 0.5075], ["Al", 0.0658, 0.5659, 0.6086], ["O", 0.7156, 0.9736, 0.9426], ["Al", 0.6646, 0.67, 0.9192], ["O", 0.814, 0.5366, 0.7448], ["O", 0.8541, 0.3245, 0.6863], ["Ti", 0.2684, 0.0199, 0.6448], ["O", 0.0456, 0.2087, 0.9456], ["O", 0.93, 0.9997, 0.6606], ["Al", 0.6334, 0.9097, 0.7589], ["Ti", 0.3931, 0.7961, 0.5212], ["O", 0.9598, 0.4452, 0.8019], ["O", 0.1513, 0.9256, 0.62], ["Ti", 0.0496, 0.8313, 0.7587], ["O", 0.3084, 0.4792, 0.5585], ["O", 0.1257, 0.0896, 0.4814], ["Al", 0.7273, 0.7757, 0.8465], ["O", 0.1657, 0.9071, 0.7976], ["O", 0.7794, 0.3936, 0.8608], ["Ti", 0.4505, 0.215, 0.6106], ["Ti", 0.9246, 0.6054, 0.7894], ["Al", 0.9915, 0.4072, 0.5286], ["O", 0.5442, 0.2412, 0.9036], ["O", 0.909, 0.9465, 0.4914], ["Ti", 0.656, 0.5451, 0.6245], ["O", 0.5722, 0.8386, 0.5305], ["O", 0.5721, 0.0726, 0.4853], ["O", 0.9874, 0.3169, 0.8781], ["O", 0.9441, 0.9814, 0.9079], ["Ti", 0.9453, 0.1439, 0.8937], ["Ti", 0.2179, 0.505, 0.5087], ["O", 0.3294, 0.4748, 0.472], ["O", 0.2998, 0.9135, 0.5496], ["Al", 0.7007, 0.2512, 0.6641]]}, "definitions": "The barrier for holes is the channel's valence edge less the insulator's, and that for electrons is the insulator's conduction edge less the channel's. By our own rule, the glass's valence edge passes over one filled level for every 20 anions, which in oxides usually puts it 0.2 to 0.7 eV under the highest, and with nitrogen can put it further. Its conduction edge passes over up to as many empty levels that are spread over fewer than ten atoms.", "run_times": ["r²SCAN and HSE06 on the channel's crystal in our DFT code (8 atoms): 85 s on 16 vCPUs (Intel Xeon).", "melt, quench and vibrations of the glass with PET-MAD, 6 runs (114 atoms): 1,011 to 3,259 s each on 4 vCPUs (AMD EPYC, Intel Xeon).", "r²SCAN relaxation of the glass in our DFT code, 6 runs (114 atoms): 155 to 1,145 s each on 16 vCPUs (AMD EPYC, Intel Xeon).", "levels of the glass in our DFT code, once with HSE06 and twice with dielectric-dependent PBE0, 6 runs (114 atoms): 428 to 789 s each on 16 vCPUs (AMD EPYC, Intel Xeon).", "melt and quench of the insulator on the channel with PET-MAD, 10 runs (234 atoms): 508 to 1,256 s each on 16 vCPUs (AMD EPYC, Intel Xeon).", "r²SCAN relaxation of the stack in our DFT code, 10 runs (234 atoms): 165 to 894 s each on 16 vCPUs (AMD EPYC, Intel Xeon)."]}